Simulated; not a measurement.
{"formula": "BaAuIn5", "space_group": "P4/mmm", "property": "relaxed structure and formation energy", "method": {"name": "r²SCAN", "program": "dft", "known_error": "On alloys and other crystals with few anions or none in our tests, it missed measured formation enthalpies by 0.05 eV per atom and volumes by 1.5% on average. Its competing phases and elements may have used any of our builds. Put on one zero, their energies agreed within 0.13 meV per atom in nine of ten, but about one magnetic run in fifty ended in another state."}, "notes": ["A learned potential took the relaxation's first steps, and DFT finished it. No distortion of lower symmetry was looked for, except any that an order of spins or orbitals brings, so the crystal may be unstable against one.", "The values with spin–orbit coupling rest on a further run, with no atom moved. All the others leave it out.", "The hull is built from a list of measured and predicted phases of these elements, in the same method. Most of those were relaxed by a learned potential and then loosely by DFT, which in a few left the potential's cell as it was.", "In our tests the cohesive energies of 22 transition metals missed by 0.4 eV per atom on average, and a compound carries its elements' errors in proportion.", "The states at the Fermi level are averaged over about 0.1 eV.", "A label such as In1 counts that element's sites, in the structure's order.", "The formation energy is relative to bcc Ba, fcc Au and tetragonal In.", "Our list of phases has no other structure of this formula, so none was compared."], "structure": {"cell": {"a": 4.94, "c": 7.887}, "sites": [["Ba", "1a", 0, 0, 0], ["Au", "1b", 0, 0, 0.5], ["In", "1c", 0.5, 0.5, 0], ["In", "4i", 0, 0.5, 0.3045]], "relaxed_in": "r²SCAN", "before_relaxation": {"source": "a calculated one from the Alexandria database", "space_group": "P4/mmm", "cell": {"a": 5, "c": 7.939}, "sites": [["Ba", "1a", 0, 0, 0], ["Au", "1b", 0, 0, 0.5], ["In", "1c", 0.5, 0.5, 0], ["In", "4i", 0, 0.5, 0.3046]]}}, "values": {"formation_energy_eV_per_atom": -0.342, "energy_above_hull_meV_per_atom": 138, "cohesive_energy_eV_per_atom": 2.84, "band_gap_eV": 0.0, "states_at_fermi_level_per_eV_per_atom": 0.42, "unenhanced_sommerfeld_coefficient_mJ_per_K2_per_mol_of_atoms": 1.0, "density_g_per_cm3": 7.84, "volume_Å3_per_atom": 27.5, "magnetic_order": "none", "formation_energy_with_spin_orbit_eV_per_atom": -0.35, "band_gap_with_spin_orbit_eV": 0.0, "states_at_fermi_level_with_spin_orbit_per_eV_per_atom": 0.44, "dimensions_of_bonding": 3, "is_polar": false, "nearest_neighbours_Å": {"Au–In": 2.91, "In–In": 3.08, "Ba–In": 3.45}, "neighbours": {"Ba": "12 In (8 at 3.45 and 4 at 3.49 Å)", "Au": "8 In at 2.91 Å [cube]", "In1": "8 In at 3.45 Å and 4 Ba at 3.49 Å [cuboctahedron]", "In2": "2 Au at 2.91 Å, 7 In (1 at 3.08, 2 at 3.45 and 4 at 3.49 Å) and 2 Ba at 3.45 Å"}, "shortest_distances_of_other_pairs_Å": {"Ba–Au": 3.94}, "lowest_mixture_of_other_formulas": [{"formula": "BaIn4", "space_group": "I4/mmm", "share_of_atoms": 0.476, "formation_energy_eV_per_atom": -0.513, "structure_is_from": "the Materials Project"}, {"formula": "AuIn2", "space_group": "Fm-3m", "share_of_atoms": 0.286, "formation_energy_eV_per_atom": -0.312, "structure_is_from": "the Materials Project"}, {"formula": "BaAuIn3", "space_group": "I4mm", "share_of_atoms": 0.238, "formation_energy_eV_per_atom": -0.616, "structure_is_by_analogy": true}], "energy_above_that_mixture_meV_per_atom": 138}, "notes_on_the_results": {"notes": ["No moments survive from a start with parallel spins."]}, "run_times": {"relaxation_and_ground_state": ["The learned potential PET-MAD, first guess at the structure, which DFT may not use (7 atoms): 11 s on 4 vCPUs (Intel Xeon).", "r²SCAN single point, 4 runs (7 atoms): from 11 s (150 k-points, light settings) to 30 s (490 k-points) on 4 vCPUs (Intel Xeon), summing to 75 s.", "r²SCAN relaxation (7 atoms, 192 k-points, 4 steps): 22 s on 4 vCPUs (Intel Xeon).", "r²SCAN single point with band energies (7 atoms, 256 k-points, bands at 144 k-points): 26 s on 4 vCPUs (Intel Xeon).", "r²SCAN single point with density of states (7 atoms, 108 k-points, 864-point k-mesh for the density of states): 23 s on 4 vCPUs (Intel Xeon).", "r²SCAN+SOC single point with density of states (7 atoms, 108 k-points, 864-point k-mesh for the density of states): 29 s on 16 vCPUs (Intel Xeon).", "Together these used 18 vCPU-minutes."]}}